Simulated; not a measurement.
{"formula": "FeAl", "space_group": "Pm-3m", "property": "relaxed structure and ground state", "method": {"name": "AM05", "program": "VASP 6.6.1", "in_general": "The crystal is relaxed with density functional theory in VASP, a plane-wave PAW code, using AM05, a GGA functional, with spin. DFT starts from a learned potential's guess (PET-MAD or PET-OMat) where that lies near the starting structure, and from the starting structure too where the guess goes far. A few collinear magnetic orders are tried wherever a moment survives, and the relaxation keeps the starting symmetry unless such an order lowers it. All this is at 0 K, for perfectly ordered crystals, without zero-point energy, spin–orbit coupling, a Hubbard U or long-range dispersion forces. VASP gives the energies, forces and stresses, and our own optimiser moves the atoms and the cell, with the stress corrected for the finite cutoff."}, "caution": "Some of these results are doubtful; see the notes after them.", "values": {"volume_Å3_per_atom": 11.52, "density_g_per_cm3": 5.97, "formation_energy_eV_per_atom": -0.332, "band_gap_eV": 0.0, "magnetic_order": "ferromagnetic", "net_spin_moment_μB_per_formula_unit": 0.69, "largest_atomic_spin_moment_μB": 0.71}, "structure": {"cell": {"a": 2.845}, "sites": [["Fe", "1a", 0, 0, 0], ["Al", "1b", 0.5, 0.5, 0.5]], "relaxed_in": "AM05", "starting_structure": "a measured one from the Crystallography Open Database", "before_relaxation": {"space_group": "Pm-3m", "cell": {"a": 2.91}, "sites": [["Fe", "1a", 0, 0, 0], ["Al", "1b", 0.5, 0.5, 0.5]]}}, "measured": ["Measured at an unlisted temperature: a = 2.910 Å (Makhlouf et al., Journal of Magnetism and Magnetic Materials 135, 257, 1994; COD 1541193). The relaxed volume is 6.5% smaller."], "notes_on_the_results": {"notes": ["Relaxed FeAl: space group Pm-3m, 2 atoms in the primitive cell, 11.52 Å³ per atom, 5.97 g/cm³", "Neighbours: Fe has 8 Al at 2.46 Å and 6 Fe at 2.85 Å. Al has 8 Fe at 2.46 Å and 6 Al at 2.85 Å.", "Formation energy: −0.332 eV per atom, from hcp Fe (space group P6_3/mmc, antiferromagnetic in AM05, unlike the real metal; AM05 puts this form 46 meV per atom lower than bcc Fe) and fcc Al (space group Fm-3m).", "Magnetism: undecided, since the lowest states are too close to rank with confidence. One has opposed spins and no net moment, and the results here are for another, which is ferromagnetic, with a net moment of 0.69 μB per formula unit (μ₀M = 0.349 T). The moments within atomic spheres, whose radii are about 0.4 of each atom's shortest bond and so grow with it, are Fe 0.71 μB.", "This is the lowest state found from 11 collinear starts. On the structure relaxed from parallel spins, rougher runs with fewer k-points give the states these energies in meV per Fe, by the share of Fe–Fe pairs that are opposed: parallel, 0; 1/6 at 2.85 Å, +6.9; 1/3 at 2.85 Å, +18.7; half at 2.85 Å (0.5 μB on Fe), +23. With each relaxed and with the full k-points, the best other state lies 4.3 meV per Fe higher. The list leaves out further states, from +26 up.", "Band gap (AM05): none, so it is a metal. The density of states at the Fermi level, averaged over about 0.1 eV, is 1.03 per eV per atom. Its spin polarisation is 74%, in favour of the minority spin."]}, "run_times": {"this_calculation": ["VASP, AM05 single point, 15 runs: from 10 s (2 atoms, 256 k-points, spin-polarised, light settings) to 2.2 min (8 atoms, 1,728 k-points, spin-polarised) on 16 vCPUs, summing to 7.8 min.", "The learned potential PET-OMat, finite-difference Hessian to precondition DFT's relaxation, 9 runs: from 6 s (4 atoms) to 10 s (8 atoms) on 4 vCPUs (AMD EPYC), summing to 75 s.", "VASP, AM05 relaxation, 9 runs (spin-polarised): from 32 s (2 atoms, 2,048 k-points, 3 steps) to 8.6 min (8 atoms, 1,728 k-points, 3 steps) on 16 vCPUs (AMD EPYC), summing to 24 min.", "VASP, AM05 single point with band energies (2 atoms, 6,912 k-points, bands at 176 k-points, spin-polarised): 19 s on 16 vCPUs (AMD EPYC).", "Together these used 8.5 vCPU-hours."]}}